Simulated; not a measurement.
{"formula": "C20H12N4S2Se2", "space_group": "P2_1/c", "property": "electric field gradients and quadrupole couplings", "method": {"name": "r²SCAN+rVV10", "program": "dft", "known_error": "In our tests on 74 crystals, 83 quadrupole couplings of various elements lay typically 10% from the measured ones, and within 25% four times in five, though small ones can be far off."}, "notes": ["The gradients are for atoms at rest. Vzz is the tensor's principal value of largest size. A coupling is the size of eQVzz/h, for the isotope's tabulated quadrupole moment Q (Stone, IAEA, INDC(NDS)-0833, 2021). A site's number counts its element's sites in the structure's order.", "Our tests had no ²H, and no ¹⁴N in a molecule. Where water or a CH₃, NH₃ or NH₄ group turns, a measured coupling is an average, and can be far smaller."], "caution": "The crystal's structure or ground state is in some doubt; see the notes after the results.", "structure": {"cell": {"a": 8.758, "b": 4.547, "c": 23.931, "beta": 111}, "sites": [["C", "4e", 0.0764, 0.1042, 0.0847], ["C", "4e", 0.0811, 0.0441, 0.507], ["C", "4e", 0.0916, 0.6904, 0.4274], ["C", "4e", 0.1021, 0.7238, 0.1665], ["C", "4e", 0.1544, 0.2402, 0.0509], ["C", "4e", 0.1588, 0.8859, 0.1292], ["C", "4e", 0.1699, 0.5954, 0.9742], ["C", "4e", 0.1862, 0.159, 0.7508], ["C", "4e", 0.2197, 0.5315, 0.2056], ["C", "4e", 0.3662, 0.5464, 0.197], ["H", "4e", 0.0218, 0.2441, 0.3347], ["H", "4e", 0.0624, 0.2486, 0.7325], ["H", "4e", 0.196, 0.0339, 0.791], ["H", "4e", 0.2797, 0.1818, 0.0578], ["H", "4e", 0.2712, 0.1567, 0.2643], ["H", "4e", 0.4755, 0.0803, 0.7194], ["N", "4e", 0.1855, 0.5854, 0.3993], ["N", "4e", 0.3253, 0.5372, 0.9844], ["Se", "4e", 0.3832, 0.749, 0.4324], ["S", "4e", 0.3616, 0.707, 0.6425]], "relaxed_in": "r²SCAN+rVV10", "starting_structure": "a measured one from the Crystallography Open Database"}, "values": {"sites": {"C1": {"Vzz_1e21_V_per_m2": 1.95, "asymmetry": 0.74}, "C2": {"Vzz_1e21_V_per_m2": 2.14, "asymmetry": 0.37}, "C3": {"Vzz_1e21_V_per_m2": 1.96, "asymmetry": 0.73}, "C4": {"Vzz_1e21_V_per_m2": 2.24, "asymmetry": 0.27}, "C5": {"Vzz_1e21_V_per_m2": 2.49, "asymmetry": 0.16}, "C6": {"Vzz_1e21_V_per_m2": -2.09, "asymmetry": 0.55}, "C7": {"Vzz_1e21_V_per_m2": 2.23, "asymmetry": 0.75}, "C8": {"Vzz_1e21_V_per_m2": 0.78, "asymmetry": 0.04}, "C9": {"Vzz_1e21_V_per_m2": 2.23, "asymmetry": 0.15}, "C10": {"Vzz_1e21_V_per_m2": -2.07, "asymmetry": 0.44}, "H1": {"Vzz_1e21_V_per_m2": 2.9, "asymmetry": 0.05, "isotope": "2H", "quadrupole_coupling_size_MHz": 0.201, "highest_NQR_line_MHz": 0.153}, "H2": {"Vzz_1e21_V_per_m2": 2.8, "asymmetry": 0.03, "isotope": "2H", "quadrupole_coupling_size_MHz": 0.193, "highest_NQR_line_MHz": 0.147}, "H3": {"Vzz_1e21_V_per_m2": 2.72, "asymmetry": 0.02, "isotope": "2H", "quadrupole_coupling_size_MHz": 0.188, "highest_NQR_line_MHz": 0.142}, "H4": {"Vzz_1e21_V_per_m2": 2.88, "asymmetry": 0.08, "isotope": "2H", "quadrupole_coupling_size_MHz": 0.199, "highest_NQR_line_MHz": 0.153}, "H5": {"Vzz_1e21_V_per_m2": 2.85, "asymmetry": 0.03, "isotope": "2H", "quadrupole_coupling_size_MHz": 0.197, "highest_NQR_line_MHz": 0.149}, "H6": {"Vzz_1e21_V_per_m2": 2.92, "asymmetry": 0.09, "isotope": "2H", "quadrupole_coupling_size_MHz": 0.202, "highest_NQR_line_MHz": 0.156}, "N1": {"Vzz_1e21_V_per_m2": -7.6, "asymmetry": 0.11, "Vzz_axis": "at 43° to its shortest bond (to C)", "isotope": "14N", "quadrupole_coupling_size_MHz": 3.75, "highest_NQR_line_MHz": 2.92}, "N2": {"Vzz_1e21_V_per_m2": -7.13, "asymmetry": 0.23, "Vzz_axis": "at 40° to its shortest bond (to C)", "isotope": "14N", "quadrupole_coupling_size_MHz": 3.52, "highest_NQR_line_MHz": 2.85}, "Se": {"Vzz_1e21_V_per_m2": 46.3, "asymmetry": 0.61}, "S": {"Vzz_1e21_V_per_m2": 16.4, "asymmetry": 0.6, "isotope": "33S", "quadrupole_coupling_size_MHz": 27.5, "highest_NQR_line_MHz": 14.5}}}, "ground_state": {"method": "r²SCAN+rVV10", "program": "dft", "energy_above_hull_meV_per_atom": 264, "magnetic_order": "none"}, "notes_on_the_results": {"notes": ["By Löwdin's projections, N1's p orbital along the axis of Vzz holds 1.55 electrons, and the two across it 1.19 each on average; N2's p orbital along the axis of Vzz holds 1.53 electrons, and the two across it 1.19 each on average. These counts move charge from anions to cations, so they compare only between sites with like neighbours, and to about 0.03 electron. In our tests such counts followed large changes of a gradient, but not always those of about 10%.", "The remaining notes are on the crystal's structure and ground state.", "In our tests on crystals of molecules, so narrow a gap in r²SCAN+rVV10 was typically 25 to 40% narrower than HSE06's, which may itself be too narrow."]}, "run_times": {"this_property": ["r²SCAN+rVV10 single point with electric field gradients (80 atoms, 48 k-points): 61 s on 16 vCPUs (Intel Xeon).", "r²SCAN+rVV10 single point (80 atoms, 48 k-points): 2.6 min on 16 vCPUs (Intel Xeon).", "Together these used 58 vCPU-minutes."]}}